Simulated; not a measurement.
{"formula": "VPd2Ag", "space_group": "P4/mmm", "property": "magnetic ground state among collinear orders", "method": {"name": "r²SCAN", "program": "dft", "known_error": "On metals of V to Ni other than oxides and halides in our tests, it told rightly whether a magnet has a net moment or is an antiferromagnet in 82 of 96, made strong magnets' net moments 14% too large on average, and gave moments to 13 of 22 that have no magnetic order. Its competing phases and elements may have used any of our builds. Put on one zero, their energies agreed within 0.13 meV per atom in nine of ten, but about one magnetic run in fifty ended in another state."}, "notes": ["The moments are spins alone, and a site's is that within a sphere whose radius is about 0.4 of its atom's shortest bond.", "Plain r²SCAN's moments in the antiferromagnetic metals that we tested were about right where the measured ones are large, but 1 to 2 μB too high where those are about 2 μB or less. Plain r²SCAN also gives moments, small or large, to many metals that have no magnetic order."], "caution": "Some of these results are doubtful; see the notes after them.", "structure": {"cell": {"a": 2.811, "c": 7.733}, "sites": [["V", "1a", 0, 0, 0], ["Pd", "2h", 0.5, 0.5, 0.2306], ["Ag", "1b", 0, 0, 0.5]], "relaxed_in": "r²SCAN", "starting_structure": "a calculated one from the Alexandria database"}, "values": {"magnetic_order": "antiferromagnetic", "kind_of_order_is_decided_in_this_method": true, "net_moment_μB_per_formula_unit": 0.0, "site_moments_μB": {"V": [1.71, -1.71]}, "list_of_orders": [{"order": "the ground state's order (spins opposed in half of the V–V pairs at 2.82 Å, all at 3.99 Å and half at 7.69 Å)", "energy_meV_per_magnetic_atom": -49}, {"order": "spins opposed in half of the V–V pairs at 2.82 Å, all at 3.99 Å and all at 7.69 Å", "energy_meV_per_magnetic_atom": -49}, {"order": "spins opposed in half of the V–V pairs at 2.82 Å, all at 3.99 Å and none at 7.69 Å", "energy_meV_per_magnetic_atom": -47}, {"order": "spins opposed in half of the V–V pairs at 2.82 Å, half at 3.99 Å and all at 7.69 Å", "energy_meV_per_magnetic_atom": -21}, {"order": "spins opposed in all of the V–V pairs at 2.82 Å, none at 3.99 Å and all at 7.69 Å", "energy_meV_per_magnetic_atom": -12.2}, {"order": "parallel spins", "energy_meV_per_magnetic_atom": 0}]}, "ground_state": {"method": "r²SCAN", "program": "dft", "energy_above_hull_meV_per_atom": 37}, "notes_on_the_results": {"notes": ["By their coarse meshes of k-points, the list's energies can be several meV off.", "Spins are opposed in half of the V–V pairs at 2.81 Å and in all at 3.98 Å.", "This is the lowest state found from ten collinear starts. The list's distances and energies, per V, are from rougher runs with fewer k-points, on the structure relaxed from parallel spins. With the two compared states relaxed and with the full k-points, this state lies 53 meV per V below parallel spins. The list leaves out further states, from −14.7 up.", "In its magnetic order, a distortion strains the crystal by up to 0.4%, which is averaged out in the structure that is given."]}}